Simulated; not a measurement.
{"formula": "CsCoScSe3", "space_group": "Cmcm", "property": "magnetic ground state among collinear orders", "method": {"name": "r²SCAN+rVV10", "program": "dft", "known_error": "On insulators without a U in our tests, it told rightly whether a magnet has a net moment or is an antiferromagnet in 124 of 135, missed measured ordered moments by 0.4 μB on average, and gave an order to 9 of 22 that really have none. Its competing phases and elements may have used any of our builds. Put on one zero, their energies agreed within 0.13 meV per atom in nine of ten, but about one magnetic run in fifty ended in another state."}, "notes": ["The moments are spins alone, and a site's is that within a sphere whose radius is about 0.4 of its atom's shortest bond.", "A label such as Se2 counts that element's sites, in the structure's order.", "r²SCAN's large moments can open a gap in a chalcogenide or pnictide of Fe, Co or Ni that is really a metal, as FeSe is, though a real gap may also be over twice as wide."], "caution": "Some of these results are doubtful; see the notes after them.", "structure": {"cell": {"a": 3.94, "b": 15.848, "c": 10.371}, "sites": [["Cs", "4c", 0, 0.2578, 0.25], ["Co", "4c", 0, 0.5351, 0.25], ["Sc", "4a", 0, 0, 0], ["Se", "4c", 0, 0.9464, 0.25], ["Se", "8f", 0, 0.3866, 0.5539]], "relaxed_in": "r²SCAN+rVV10", "starting_structure": "a calculated one, made by putting other elements into a structure from the Materials Project or the Crystallography Open Database and relaxing it with the learned potential PET-OMat"}, "values": {"magnetic_order": "antiferromagnetic", "kind_of_order_is_decided_in_this_method": true, "net_moment_μB_per_formula_unit": 0.0, "site_moments_μB": {"Co": [2.23, -2.23], "Se2": [0.05, -0.05]}, "list_of_orders": [{"order": "the ground state's order (spins opposed in all of the Co–Co pairs at 3.96 Å, none at 5.32 Å and half at 8.16 Å)", "energy_meV_per_magnetic_atom": -71}, {"order": "spins opposed in all of the Co–Co pairs at 3.96 Å, half at 5.32 Å and half at 8.16 Å", "energy_meV_per_magnetic_atom": -59}, {"order": "spins opposed in all of the Co–Co pairs at 3.96 Å, all at 5.32 Å and half at 8.16 Å", "energy_meV_per_magnetic_atom": -47}, {"order": "spins opposed in none of the Co–Co pairs at 3.96 Å, all at 5.32 Å and none at 8.16 Å", "energy_meV_per_magnetic_atom": -33}, {"order": "parallel spins", "energy_meV_per_magnetic_atom": 0}]}, "ground_state": {"method": "r²SCAN+rVV10", "program": "dft", "energy_above_hull_meV_per_atom": 0}, "notes_on_the_results": {"notes": ["By their coarse meshes of k-points, the list's energies can be several meV off.", "Spins are opposed in all of the Co–Co pairs at 3.94 Å and in none at 5.30 Å. The spins form alternating (110) layers, 3.8 Å apart.", "This is the lowest state found from ten collinear starts. The list's distances and energies, per Co, are from rougher runs with fewer k-points, on the structure relaxed from parallel spins. With the two compared states relaxed and with the full k-points, this state lies 74 meV per Co below parallel spins. The list leaves out further states, from −32 up. In the list, the state at 0 is a metal."]}}